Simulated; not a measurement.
{"material": "amorphous Al₀.₇Ga₀.₃O₁.₀₉N₀.₂₇ on InAs", "family": "amorphous insulators on silicon, germanium and other cubic channels", "design": {"channel": "InAs", "host": "Al", "guest": "Ga", "share": 0.3, "nitrogen": 0.2}, "what": "one periodic stack of amorphous Al₀.₇Ga₀.₃O₁.₀₉N₀.₂₇ and InAs(001), with two interfaces", "formula": "Al56Ga24In48As40N24O96", "method": "A stack is periodic, with two abrupt interfaces on InAs(001), and has no native oxide, interlayer, hydrogen or fixed charge. Both of the channel's faces end in In. The insulator has just enough extra anions to take the electrons of the faces' cut bonds. The insulator was melted and quenched between the faces by the learned potential PET-MAD, with every mass set to 25 u, under restraints that keep the channel whole, its back bonds free of anions, the anions apart and the film unpolarised. Then r²SCAN relaxed it for up to about eight steps at one k-point, with the channel's inner planes held, and lined up the two sides by the potentials at their atoms. The insulator's edges are medians over 6 cells of the glass alone, which PET-MAD quenched and r²SCAN relaxed. They are from PBE0 with 1/ε∞ of exact exchange, in one snapshot of PET-MAD's zero-point and 300 K vibrations. The channel's edges are HSE06's at r²SCAN's lattice, with the valence edge raised as spin–orbit coupling raises r²SCAN's. The code is our DFT code, but for the channel's lattice and spin–orbit shift and the glass's ε∞, which are VASP's.", "check_against_measurements": {"summary": "This method failed its check, against internal photoemission from one group on 12 channels and photoemission from seven groups on silicon. Between channels, a change in the insulator's conduction edge over the channel's valence edge was 0.68 eV off (root mean square), where 0.5 was allowed and predicting no change gives 0.70. A change of insulator was 0.69 eV off for electrons, against 0.64, and 0.87 for holes, against 0.92. Without silica, both were about twice as far off as predicting no change. Against internal photoemission, the conduction edges of insulators other than silica lay 0.5 eV too low on silicon, on average, and 0.5 eV too high on germanium. Barriers for holes were 0.7 eV too high on average, and Al₂O₃'s and HfO₂'s on silicon 0.9 to 2.3 eV too high. Nine of the alloy channels weren't compared, SiGe among them. The channel's gap, which the barrier for electrons subtracts, is unchecked, as are the density, the permittivity and the bonds.", "properties": {}}, "caveats": ["The potential feels no long-range field, and it sets where the ions near the interface end up, and so the interface's dipole. Melting eight pairs again in r²SCAN moved their mean barriers by up to 0.7 eV, and the standard errors leave that out.", "A stack has a gap if r²SCAN gives it over 0.3 eV at its one k-point. The others are averaged in, and the mean is unsound if they are the majority.", "By our own rule, a cell is partly crystallised if its cations' strongest Bragg peak is over half a perfect crystal's. Glassy ones have 0.15 to 0.4 of it, and some lie between.", "The hybrid's gaps of these glasses can miss those of real films by about 2 eV either way. Silica's is 9.9 eV against a measured 8.9 (Afanas'ev and Stesmans, 2000)."], "against_photoemission": "This very pair wasn't compared. In the check's Al₂O₃ on InAs, the insulator's conduction edge over the channel's valence edge is 0.26 eV above one group's measured value, and the barrier for holes is 0.80 eV above what follows from that group's gap of the insulator. Nitrogen moves the valence edge, and this design may miss by another amount.", "this_stack": {"electron_barrier_ev": 2.46, "hole_barrier_ev": 2.235, "r2scan_gap_at_one_k_point_ev": 1.038}, "mean_of_all_stacks": {"electron_barrier_ev": 2.385, "hole_barrier_ev": 2.309, "percent_with_a_gap": 100.0}, "partly_crystallised": false, "strongest_bragg_peak_of_the_cations": 0.127, "mean_atom_of_the_channel_faces": {"bonds_to_insulator_anions": 2.125, "bonds_to_insulator_cations": 0.375, "bonds_along_the_face": 0.0, "share_with_under_four_bonds": 0.0}, "largest_force_left_ev_angstrom": 0.063, "quench_ps": 14.4, "structure_from_learned_potential": {"lattice_angstrom": [[12.219, 0.0, 0.0], [0.0, 12.219, 0.0], [0.0, 0.0, 33.738]], "sites_fractional": [["In", 0.9742, 0.9968, 0.464], ["In", 0.2224, 0.2239, 0.4471], ["In", 0.0397, 0.5207, 0.4537], ["In", 0.2232, 0.7451, 0.4631], ["In", 0.5024, 0.0071, 0.4469], ["In", 0.7056, 0.2479, 0.4446], ["In", 0.4911, 0.505, 0.4548], ["In", 0.7932, 0.7808, 0.4382], ["As", 0.1232, 0.3739, 0.4062], ["As", 0.3712, 0.1277, 0.4043], ["As", 0.1103, 0.8791, 0.415], ["As", 0.3541, 0.6276, 0.412], ["As", 0.6065, 0.3913, 0.4013], ["As", 0.8648, 0.1287, 0.4128], ["As", 0.6254, 0.8755, 0.4049], ["As", 0.9048, 0.6274, 0.4024], ["In", 0.9932, 0.247, 0.363], ["In", 0.2443, 0.9947, 0.3638], ["In", 0.0128, 0.7612, 0.3594], ["In", 0.2504, 0.5005, 0.362], ["In", 0.4953, 0.2502, 0.3594], ["In", 0.7515, 0.0032, 0.3618], ["In", 0.4918, 0.743, 0.3642], ["In", 0.757, 0.5077, 0.3618], ["As", 0.125, 0.125, 0.3169], ["As", 0.375, 0.375, 0.3169], ["As", 0.125, 0.625, 0.3169], ["As", 0.375, 0.875, 0.3169], ["As", 0.625, 0.125, 0.3169], ["As", 0.875, 0.375, 0.3169], ["As", 0.625, 0.625, 0.3169], ["As", 0.875, 0.875, 0.3169], ["In", 0.0, 0.0, 0.2716], ["In", 0.25, 0.25, 0.2716], ["In", 0.0, 0.5, 0.2716], ["In", 0.25, 0.75, 0.2716], ["In", 0.5, 0.0, 0.2716], ["In", 0.75, 0.25, 0.2716], ["In", 0.5, 0.5, 0.2716], ["In", 0.75, 0.75, 0.2716], ["As", 0.125, 0.375, 0.2264], ["As", 0.375, 0.125, 0.2264], ["As", 0.125, 0.875, 0.2264], ["As", 0.375, 0.625, 0.2264], ["As", 0.625, 0.375, 0.2264], ["As", 0.875, 0.125, 0.2264], ["As", 0.625, 0.875, 0.2264], ["As", 0.875, 0.625, 0.2264], ["In", 0.0, 0.25, 0.1811], ["In", 0.25, 0.0, 0.1811], ["In", 0.0, 0.75, 0.1811], ["In", 0.25, 0.5, 0.1811], ["In", 0.5, 0.25, 0.1811], ["In", 0.75, 0.0, 0.1811], ["In", 0.5, 0.75, 0.1811], ["In", 0.75, 0.5, 0.1811], ["As", 0.125, 0.125, 0.1358], ["As", 0.375, 0.375, 0.1358], ["As", 0.125, 0.625, 0.1358], ["As", 0.375, 0.875, 0.1358], ["As", 0.625, 0.125, 0.1358], ["As", 0.875, 0.375, 0.1358], ["As", 0.625, 0.625, 0.1358], ["As", 0.875, 0.875, 0.1358], ["In", 0.9934, 0.0101, 0.0908], ["In", 0.2454, 0.2564, 0.0923], ["In", 0.0003, 0.5018, 0.0902], ["In", 0.2474, 0.7505, 0.0911], ["In", 0.5027, 0.0022, 0.0907], ["In", 0.7506, 0.2551, 0.0879], ["In", 0.5048, 0.5001, 0.0892], ["In", 0.7371, 0.7639, 0.0928], ["As", 0.1268, 0.3771, 0.0454], ["As", 0.3915, 0.1493, 0.0506], ["As", 0.133, 0.8931, 0.0488], ["As", 0.3735, 0.6258, 0.0453], ["As", 0.6497, 0.4035, 0.0393], ["As", 0.8821, 0.1389, 0.0411], ["As", 0.6334, 0.8917, 0.0423], ["As", 0.8812, 0.6545, 0.0534], ["In", 0.0156, 0.2569, 0.9934], ["In", 0.2574, 0.0306, 0.0099], ["In", 0.9846, 0.7978, 0.0079], ["In", 0.2677, 0.4847, 0.0005], ["In", 0.507, 0.2804, 0.0037], ["In", 0.7711, 0.0123, 0.993], ["In", 0.4788, 0.7782, 0.0078], ["In", 0.7868, 0.5536, 0.9963], ["Al", 0.9395, 0.2131, 0.8194], ["O", 0.6367, 0.165, 0.7219], ["Ga", 0.7867, 0.8035, 0.6047], ["N", 0.7703, 0.4213, 0.8933], ["O", 0.0635, 0.5829, 0.7252], ["Al", 0.5055, 0.3346, 0.8268], ["O", 0.441, 0.7714, 0.5394], ["Al", 0.8637, 0.3156, 0.7304], ["O", 0.6123, 0.1448, 0.8685], ["Al", 0.0959, 0.1259, 0.5233], ["N", 0.8165, 0.6441, 0.6078], ["O", 0.4532, 0.4428, 0.6314], ["Al", 0.196, 0.1425, 0.9364], ["Al", 0.9493, 0.5617, 0.6899], ["O", 0.8502, 0.2138, 0.6931], ["N", 0.9487, 0.3451, 0.8498], ["Ga", 0.0902, 0.3991, 0.8378], ["N", 0.1983, 0.7195, 0.6856], ["Al", 0.6023, 0.1191, 0.9197], ["Al", 0.6634, 0.1558, 0.8207], ["Al", 0.112, 0.0882, 0.8466], ["Al", 0.3934, 0.959, 0.9432], ["Al", 0.1926, 0.2727, 0.6714], ["O", 0.3999, 0.3938, 0.9747], ["Al", 0.9509, 0.9404, 0.7241], ["O", 0.7242, 0.0229, 0.6598], ["O", 0.171, 0.6985, 0.8747], ["Al", 0.6732, 0.5196, 0.7164], ["Ga", 0.97, 0.3896, 0.5396], ["O", 0.152, 0.6048, 0.4919], ["O", 0.133, 0.3088, 0.717], ["Ga", 0.6091, 0.4183, 0.8889], ["Al", 0.1922, 0.6567, 0.7344], ["Al", 0.4449, 0.6422, 0.726], ["O", 0.2282, 0.1575, 0.7545], ["Al", 0.9617, 0.984, 0.5781], ["Al", 0.6433, 0.6617, 0.5081], ["O", 0.6038, 0.5621, 0.9063], ["Al", 0.3183, 0.757, 0.6575], ["Al", 0.3434, 0.1139, 0.5711], ["Ga", 0.3197, 0.4471, 0.6025], ["O", 0.5242, 0.6437, 0.483], ["O", 0.4965, 0.3916, 0.5091], ["N", 0.3042, 0.56, 0.5661], ["Al", 0.3965, 0.9166, 0.7176], ["Ga", 0.9142, 0.3652, 0.9046], ["O", 0.0287, 0.0457, 0.7415], ["N", 0.8416, 0.9032, 0.5724], ["Al", 0.396, 0.923, 0.6128], ["O", 0.518, 0.6599, 0.5951], ["Al", 0.6986, 0.7959, 0.8504], ["O", 0.6347, 0.3961, 0.8338], ["O", 0.7992, 0.8917, 0.8252], ["O", 0.8648, 0.7139, 0.7812], ["Al", 0.471, 0.3355, 0.6658], ["O", 0.2738, 0.3051, 0.5], ["O", 0.0422, 0.8654, 0.8102], ["Ga", 0.4016, 0.3114, 0.9268], ["Ga", 0.2274, 0.583, 0.9073], ["Al", 0.2991, 0.6888, 0.8457], ["O", 0.9388, 0.4265, 0.7115], ["Ga", 0.3089, 0.0483, 0.7795], ["O", 0.6494, 0.4108, 0.5901], ["Al", 0.3985, 0.3024, 0.5267], ["Ga", 0.9235, 0.2104, 0.645], ["Al", 0.6309, 0.3942, 0.5294], ["O", 0.6488, 0.0055, 0.5294], ["O", 0.6632, 0.2466, 0.5452], ["N", 0.4588, 0.3715, 0.8798], ["O", 0.9978, 0.6399, 0.8249], ["Al", 0.5122, 0.5755, 0.6382], ["O", 0.6155, 0.8262, 0.8022], ["Al", 0.1627, 0.0531, 0.7233], ["Ga", 0.171, 0.8079, 0.5771], ["Al", 0.067, 0.785, 0.685], ["O", 0.0981, 0.2091, 0.8188], ["O", 0.318, 0.076, 0.9507], ["N", 0.2204, 0.4316, 0.6477], ["Al", 0.1534, 0.38, 0.9226], ["O", 0.0424, 0.2581, 0.5281], ["O", 0.9744, 0.0849, 0.6183], ["Al", 0.5028, 0.6652, 0.9045], ["O", 0.5185, 0.3853, 0.7108], ["Al", 0.4245, 0.134, 0.6648], ["O", 0.435, 0.0648, 0.7101], ["N", 0.2515, 0.9388, 0.7419], ["O", 0.868, 0.882, 0.9722], ["O", 0.143, 0.0855, 0.8952], ["O", 0.3782, 0.8862, 0.667], ["O", 0.3435, 0.8783, 0.9056], ["O", 0.9739, 0.5731, 0.8991], ["N", 0.9387, 0.4849, 0.4997], ["Ga", 0.1612, 0.5699, 0.5466], ["Al", 0.0257, 0.6887, 0.8731], ["Al", 0.5533, 0.7926, 0.5712], ["Al", 0.2001, 0.868, 0.7899], ["N", 0.3401, 0.8143, 0.8202], ["Ga", 0.7551, 0.5219, 0.5805], ["O", 0.6394, 0.5565, 0.6619], ["O", 0.586, 0.1473, 0.4721], ["Al", 0.0852, 0.4223, 0.6228], ["O", 0.9962, 0.027, 0.53], ["Al", 0.5923, 0.1329, 0.5246], ["O", 0.7864, 0.6644, 0.9438], ["Al", 0.6973, 0.9138, 0.6891], ["O", 0.4298, 0.7822, 0.7435], ["Al", 0.0138, 0.7402, 0.7852], ["O", 0.9878, 0.5164, 0.6392], ["Al", 0.4705, 0.8395, 0.791], ["O", 0.5331, 0.9866, 0.9289], ["N", 0.2017, 0.4401, 0.8747], ["O", 0.3749, 0.9017, 0.9904], ["O", 0.5651, 0.7712, 0.8745], ["Ga", 0.795, 0.5109, 0.4913], ["O", 0.3292, 0.3157, 0.5739], ["O", 0.997, 0.7966, 0.7325], ["O", 0.7279, 0.3842, 0.7329], ["O", 0.8221, 0.4817, 0.8009], ["O", 0.8329, 0.8964, 0.4835], ["O", 0.0568, 0.2872, 0.6397], ["Ga", 0.3058, 0.9229, 0.8589], ["Al", 0.8656, 0.7913, 0.93], ["O", 0.5854, 0.9245, 0.7215], ["N", 0.1606, 0.52, 0.9517], ["O", 0.3853, 0.3911, 0.8074], ["Al", 0.9715, 0.6431, 0.6135], ["Ga", 0.2852, 0.5419, 0.6794], ["O", 0.0912, 0.9273, 0.5984], ["N", 0.6887, 0.5372, 0.5323], ["O", 0.2055, 0.1494, 0.5573], ["O", 0.5163, 0.2203, 0.944], ["O", 0.7436, 0.8494, 0.9023], ["Ga", 0.6022, 0.2992, 0.7425], ["O", 0.5724, 0.5942, 0.7399], ["Al", 0.2887, 0.4712, 0.7804], ["Ga", 0.6025, 0.8552, 0.92], ["O", 0.1253, 0.1035, 0.4736], ["Ga", 0.8331, 0.7432, 0.7304], ["O", 0.9245, 0.483, 0.9755], ["Al", 0.72, 0.915, 0.7806], ["N", 0.8022, 0.8961, 0.7313], ["O", 0.2133, 0.816, 0.5228], ["O", 0.7807, 0.2197, 0.6243], ["N", 0.3072, 0.5566, 0.7358], ["N", 0.8072, 0.6111, 0.7043], ["Ga", 0.0674, 0.436, 0.7403], ["O", 0.2539, 0.2769, 0.9305], ["N", 0.1027, 0.4332, 0.568], ["O", 0.3754, 0.0735, 0.6215], ["O", 0.3023, 0.5703, 0.8175], ["O", 0.9698, 0.7077, 0.6601], ["Al", 0.7378, 0.2989, 0.5861], ["O", 0.7199, 0.7957, 0.6554], ["O", 0.4497, 0.1683, 0.5388], ["O", 0.6639, 0.0468, 0.7857], ["O", 0.3434, 0.256, 0.67], ["N", 0.026, 0.3085, 0.9345], ["O", 0.3505, 0.9737, 0.5619], ["O", 0.075, 0.6812, 0.579], ["O", 0.7196, 0.3745, 0.4856], ["Ga", 0.3531, 0.8824, 0.5203], ["O", 0.5462, 0.2142, 0.6531], ["N", 0.4096, 0.6386, 0.6705], ["Ga", 0.1846, 0.309, 0.5473], ["Al", 0.8551, 0.6087, 0.8158], ["O", 0.5339, 0.8926, 0.6047], ["O", 0.3772, 0.9125, 0.4697], ["O", 0.0305, 0.9243, 0.6767], ["O", 0.6688, 0.7811, 0.5394], ["O", 0.7878, 0.2319, 0.8194], ["O", 0.7508, 0.6519, 0.4734], ["Al", 0.0851, 0.0175, 0.6419], ["O", 0.7687, 0.664, 0.8536], ["Ga", 0.6974, 0.1633, 0.6695], ["O", 0.998, 0.717, 0.9545], ["Al", 0.9355, 0.9168, 0.8422], ["O", 0.7176, 0.1056, 0.9486], ["Al", 0.7459, 0.652, 0.6573], ["O", 0.9649, 0.0619, 0.8396], ["Al", 0.7896, 0.3801, 0.8351], ["Al", 0.1211, 0.2525, 0.7685], ["Al", 0.3486, 0.4707, 0.8565], ["O", 0.5263, 0.7477, 0.9487], ["N", 0.3034, 0.7882, 0.6045], ["Al", 0.0113, 0.5717, 0.95], ["N", 0.1499, 0.4042, 0.7853], ["O", 0.1306, 0.1289, 0.9831], ["Al", 0.7514, 0.9083, 0.5282], ["O", 0.4529, 0.9893, 0.7791], ["O", 0.1641, 0.1079, 0.6724], ["Al", 0.3783, 0.6826, 0.5745], ["N", 0.2224, 0.0035, 0.8237], ["O", 0.853, 0.387, 0.5751], ["Al", 0.5592, 0.0537, 0.7444], ["O", 0.1604, 0.7293, 0.7768], ["N", 0.3717, 0.6094, 0.8876], ["O", 0.9586, 0.2648, 0.7675], ["O", 0.95, 0.8147, 0.8834], ["Ga", 0.7614, 0.5779, 0.9003], ["O", 0.5575, 0.2366, 0.7918]]}, "structure_after_r2scan": {"lattice_angstrom": [[12.219, 0.0, 0.0], [0.0, 12.219, 0.0], [0.0, 0.0, 33.738]], "sites_fractional": [["In", 0.9721, 0.9769, 0.4641], ["In", 0.22, 0.2076, 0.4474], ["In", 0.0366, 0.5036, 0.4544], ["In", 0.2201, 0.7225, 0.4634], ["In", 0.5023, 0.9911, 0.4474], ["In", 0.706, 0.2312, 0.4452], ["In", 0.4898, 0.4846, 0.456], ["In", 0.7901, 0.7626, 0.4393], ["As", 0.1242, 0.3618, 0.4063], ["As", 0.3728, 0.1167, 0.405], ["As", 0.1122, 0.8651, 0.416], ["As", 0.3559, 0.6149, 0.4129], ["As", 0.6089, 0.3789, 0.4021], ["As", 0.8667, 0.1163, 0.4134], ["As", 0.6263, 0.8634, 0.4048], ["As", 0.9052, 0.6157, 0.4025], ["In", 0.9892, 0.2416, 0.3633], ["In", 0.2406, 0.9892, 0.3644], ["In", 0.009, 0.7564, 0.36], ["In", 0.2461, 0.4952, 0.3622], ["In", 0.4912, 0.2451, 0.3598], ["In", 0.7478, 0.9981, 0.3624], ["In", 0.4875, 0.7375, 0.3645], ["In", 0.7527, 0.5023, 0.3625], ["As", 0.125, 0.125, 0.3169], ["As", 0.375, 0.375, 0.3169], ["As", 0.125, 0.625, 0.3169], ["As", 0.375, 0.875, 0.3169], ["As", 0.625, 0.125, 0.3169], ["As", 0.875, 0.375, 0.3169], ["As", 0.625, 0.625, 0.3169], ["As", 0.875, 0.875, 0.3169], ["In", 0.0, 0.0, 0.2716], ["In", 0.25, 0.25, 0.2716], ["In", 0.0, 0.5, 0.2716], ["In", 0.25, 0.75, 0.2716], ["In", 0.5, 0.0, 0.2716], ["In", 0.75, 0.25, 0.2716], ["In", 0.5, 0.5, 0.2716], ["In", 0.75, 0.75, 0.2716], ["As", 0.125, 0.375, 0.2264], ["As", 0.375, 0.125, 0.2264], ["As", 0.125, 0.875, 0.2264], ["As", 0.375, 0.625, 0.2264], ["As", 0.625, 0.375, 0.2264], ["As", 0.875, 0.125, 0.2264], ["As", 0.625, 0.875, 0.2264], ["As", 0.875, 0.625, 0.2264], ["In", 0.0, 0.25, 0.1811], ["In", 0.25, 0.0, 0.1811], ["In", 0.0, 0.75, 0.1811], ["In", 0.25, 0.5, 0.1811], ["In", 0.5, 0.25, 0.1811], ["In", 0.75, 0.0, 0.1811], ["In", 0.5, 0.75, 0.1811], ["In", 0.75, 0.5, 0.1811], ["As", 0.125, 0.125, 0.1358], ["As", 0.375, 0.375, 0.1358], ["As", 0.125, 0.625, 0.1358], ["As", 0.375, 0.875, 0.1358], ["As", 0.625, 0.125, 0.1358], ["As", 0.875, 0.375, 0.1358], ["As", 0.625, 0.625, 0.1358], ["As", 0.875, 0.875, 0.1358], ["In", 0.9962, 0.0056, 0.0901], ["In", 0.2489, 0.2522, 0.0921], ["In", 0.0031, 0.4982, 0.0898], ["In", 0.2506, 0.7459, 0.0906], ["In", 0.507, 0.9966, 0.0901], ["In", 0.7531, 0.251, 0.0876], ["In", 0.5075, 0.496, 0.089], ["In", 0.7414, 0.7595, 0.0921], ["As", 0.1256, 0.3681, 0.0456], ["As", 0.3927, 0.1411, 0.0505], ["As", 0.133, 0.8846, 0.048], ["As", 0.3723, 0.6151, 0.0449], ["As", 0.6513, 0.397, 0.039], ["As", 0.8798, 0.1289, 0.0404], ["As", 0.6347, 0.8828, 0.0411], ["As", 0.8845, 0.6487, 0.0527], ["In", 0.0154, 0.2439, 0.9937], ["In", 0.2618, 0.019, 0.0097], ["In", 0.989, 0.7862, 0.0054], ["In", 0.2702, 0.4686, 0.0004], ["In", 0.5107, 0.2684, 0.004], ["In", 0.7739, 0.9967, 0.9911], ["In", 0.4819, 0.7634, 0.0073], ["In", 0.7895, 0.5419, 0.9965], ["Al", 0.9405, 0.1873, 0.8197], ["O", 0.6315, 0.1362, 0.7217], ["Ga", 0.7864, 0.7745, 0.6031], ["N", 0.7706, 0.3993, 0.8934], ["O", 0.063, 0.5518, 0.7253], ["Al", 0.5054, 0.3052, 0.8279], ["O", 0.4401, 0.7503, 0.5392], ["Al", 0.8648, 0.2864, 0.7308], ["O", 0.6064, 0.1266, 0.8683], ["Al", 0.0949, 0.1033, 0.5225], ["N", 0.8172, 0.6177, 0.6072], ["O", 0.4543, 0.4151, 0.6311], ["Al", 0.1948, 0.1257, 0.9367], ["Al", 0.9485, 0.5295, 0.6897], ["O", 0.8482, 0.1842, 0.6937], ["N", 0.9497, 0.3198, 0.8497], ["Ga", 0.0909, 0.376, 0.838], ["N", 0.2, 0.683, 0.6851], ["Al", 0.6018, 0.1002, 0.9196], ["Al", 0.6638, 0.13, 0.8211], ["Al", 0.1094, 0.06, 0.8477], ["Al", 0.3944, 0.9409, 0.9429], ["Al", 0.1965, 0.2455, 0.6719], ["O", 0.4028, 0.3786, 0.9747], ["Al", 0.9595, 0.9081, 0.7246], ["O", 0.719, 0.9947, 0.6591], ["O", 0.1717, 0.675, 0.8731], ["Al", 0.664, 0.4844, 0.7143], ["Ga", 0.9697, 0.3655, 0.539], ["O", 0.1532, 0.581, 0.4923], ["O", 0.1372, 0.2795, 0.7176], ["Ga", 0.609, 0.3953, 0.8888], ["Al", 0.1916, 0.6249, 0.7351], ["Al", 0.4438, 0.6177, 0.7247], ["O", 0.2301, 0.1292, 0.7555], ["Al", 0.9628, 0.9589, 0.5782], ["Al", 0.6418, 0.6398, 0.5096], ["O", 0.6028, 0.5392, 0.9064], ["Al", 0.3159, 0.7259, 0.6556], ["Al", 0.342, 0.0919, 0.5715], ["Ga", 0.3208, 0.4185, 0.6025], ["O", 0.5228, 0.623, 0.4842], ["O", 0.4972, 0.3678, 0.5096], ["N", 0.3052, 0.531, 0.5656], ["Al", 0.3765, 0.8875, 0.7164], ["Ga", 0.9164, 0.3474, 0.9038], ["O", 0.0281, 0.0202, 0.7413], ["N", 0.8423, 0.8783, 0.5725], ["Al", 0.3881, 0.8985, 0.6125], ["O", 0.5167, 0.6346, 0.5941], ["Al", 0.6972, 0.7714, 0.8481], ["O", 0.6343, 0.3688, 0.8343], ["O", 0.7975, 0.8618, 0.8215], ["O", 0.8684, 0.6807, 0.7794], ["Al", 0.4757, 0.3089, 0.6655], ["O", 0.2743, 0.2851, 0.5002], ["O", 0.0406, 0.8364, 0.8086], ["Ga", 0.4023, 0.2911, 0.9278], ["Ga", 0.2286, 0.5618, 0.9067], ["Al", 0.3005, 0.6611, 0.8443], ["O", 0.9412, 0.3937, 0.7101], ["Ga", 0.3059, 0.0192, 0.7817], ["O", 0.6499, 0.3831, 0.5895], ["Al", 0.3991, 0.278, 0.5267], ["Ga", 0.9241, 0.1822, 0.6458], ["Al", 0.6315, 0.3708, 0.5303], ["O", 0.6444, 0.9798, 0.5285], ["O", 0.6652, 0.2203, 0.5448], ["N", 0.4586, 0.3474, 0.8802], ["O", 0.9977, 0.6104, 0.8252], ["Al", 0.5119, 0.5488, 0.6369], ["O", 0.6124, 0.7974, 0.8015], ["Al", 0.1613, 0.0281, 0.7237], ["Ga", 0.1687, 0.781, 0.5762], ["Al", 0.0707, 0.7535, 0.6844], ["O", 0.0977, 0.1795, 0.8191], ["O", 0.3173, 0.0574, 0.9496], ["N", 0.2214, 0.4018, 0.6475], ["Al", 0.154, 0.3617, 0.923], ["O", 0.042, 0.2359, 0.5257], ["O", 0.9752, 0.0562, 0.6195], ["Al", 0.5024, 0.6432, 0.9045], ["O", 0.5365, 0.3641, 0.7083], ["Al", 0.4281, 0.1052, 0.6652], ["O", 0.4412, 0.0235, 0.7081], ["N", 0.2451, 0.9123, 0.7433], ["O", 0.869, 0.8649, 0.9701], ["O", 0.1385, 0.0682, 0.8963], ["O", 0.3617, 0.86, 0.6658], ["O", 0.3459, 0.8552, 0.9066], ["O", 0.9781, 0.547, 0.9001], ["N", 0.9379, 0.4667, 0.5008], ["Ga", 0.1611, 0.5427, 0.5468], ["Al", 0.0262, 0.6622, 0.8729], ["Al", 0.55, 0.7704, 0.5724], ["Al", 0.1955, 0.8392, 0.7909], ["N", 0.3408, 0.7872, 0.8192], ["Ga", 0.7554, 0.4954, 0.5808], ["O", 0.6395, 0.5287, 0.66], ["O", 0.5872, 0.1293, 0.4721], ["Al", 0.0851, 0.3927, 0.6231], ["O", 0.9953, 0.0048, 0.5301], ["Al", 0.5917, 0.1093, 0.5244], ["O", 0.7883, 0.6442, 0.9426], ["Al", 0.7071, 0.886, 0.6896], ["O", 0.4287, 0.7613, 0.741], ["Al", 0.0149, 0.7083, 0.7848], ["O", 0.9883, 0.4879, 0.639], ["Al", 0.4696, 0.815, 0.7898], ["O", 0.5344, 0.967, 0.9284], ["N", 0.202, 0.4183, 0.8749], ["O", 0.3785, 0.8882, 0.9909], ["O", 0.5649, 0.7478, 0.8739], ["Ga", 0.7938, 0.4918, 0.4923], ["O", 0.3304, 0.2861, 0.5742], ["O", 0.0049, 0.7646, 0.7322], ["O", 0.7315, 0.3546, 0.7337], ["O", 0.8216, 0.4537, 0.8011], ["O", 0.8306, 0.878, 0.4838], ["O", 0.0578, 0.2582, 0.6401], ["Ga", 0.3078, 0.8922, 0.8591], ["Al", 0.8649, 0.7718, 0.9283], ["O", 0.6112, 0.8964, 0.729], ["N", 0.1636, 0.5016, 0.9518], ["O", 0.3855, 0.3605, 0.8077], ["Al", 0.9716, 0.6148, 0.6135], ["Ga", 0.2824, 0.516, 0.6789], ["O", 0.0924, 0.9015, 0.5979], ["N", 0.6872, 0.5149, 0.5331], ["O", 0.2038, 0.1257, 0.5567], ["O", 0.5181, 0.2012, 0.9454], ["O", 0.7434, 0.8286, 0.9004], ["Ga", 0.6066, 0.2705, 0.7433], ["O", 0.572, 0.571, 0.7378], ["Al", 0.2906, 0.4418, 0.7803], ["Ga", 0.6023, 0.8345, 0.9184], ["O", 0.1238, 0.0845, 0.4724], ["Ga", 0.8383, 0.7115, 0.7288], ["O", 0.93, 0.4691, 0.9795], ["Al", 0.7126, 0.8865, 0.7757], ["N", 0.814, 0.8647, 0.7295], ["O", 0.2126, 0.7929, 0.5221], ["O", 0.7824, 0.1933, 0.6244], ["N", 0.309, 0.5273, 0.7354], ["N", 0.8073, 0.579, 0.7033], ["Ga", 0.0679, 0.4045, 0.7401], ["O", 0.2544, 0.2595, 0.932], ["N", 0.102, 0.4065, 0.5681], ["O", 0.3731, 0.0502, 0.6217], ["O", 0.306, 0.5419, 0.8169], ["O", 0.9709, 0.6808, 0.6596], ["Al", 0.739, 0.2715, 0.5859], ["O", 0.721, 0.7684, 0.6547], ["O", 0.4489, 0.1424, 0.538], ["O", 0.6642, 0.0211, 0.7871], ["O", 0.3493, 0.2289, 0.6727], ["N", 0.0261, 0.2926, 0.9349], ["O", 0.3442, 0.9508, 0.5624], ["O", 0.0742, 0.6535, 0.5785], ["O", 0.7217, 0.3539, 0.4869], ["Ga", 0.3517, 0.8615, 0.5203], ["O", 0.5482, 0.1864, 0.6527], ["N", 0.4093, 0.6113, 0.6692], ["Ga", 0.1842, 0.2844, 0.5471], ["Al", 0.8544, 0.5805, 0.8156], ["O", 0.5262, 0.8682, 0.6063], ["O", 0.3772, 0.8986, 0.4704], ["O", 0.0416, 0.8947, 0.6773], ["O", 0.6688, 0.758, 0.5421], ["O", 0.7885, 0.2055, 0.8201], ["O", 0.7486, 0.6329, 0.4743], ["Al", 0.0882, 0.9901, 0.642], ["O", 0.7676, 0.6392, 0.8525], ["Ga", 0.698, 0.1351, 0.6698], ["O", 0.9996, 0.6984, 0.9536], ["Al", 0.9316, 0.8888, 0.8399], ["O", 0.7213, 0.0881, 0.9463], ["Al", 0.7463, 0.6245, 0.6571], ["O", 0.9631, 0.0331, 0.8396], ["Al", 0.7894, 0.3538, 0.8355], ["Al", 0.1235, 0.2245, 0.7695], ["Al", 0.3494, 0.4447, 0.8566], ["O", 0.5281, 0.7279, 0.9485], ["N", 0.3011, 0.759, 0.6029], ["Al", 0.0145, 0.5524, 0.951], ["N", 0.1508, 0.3767, 0.7855], ["O", 0.1324, 0.1164, 0.9841], ["Al", 0.7507, 0.8864, 0.5291], ["O", 0.4514, 0.9656, 0.7803], ["O", 0.1674, 0.0812, 0.6726], ["Al", 0.3781, 0.6554, 0.5727], ["N", 0.2196, 0.9727, 0.8256], ["O", 0.8525, 0.3612, 0.5743], ["Al", 0.5586, 0.0241, 0.7456], ["O", 0.1623, 0.6982, 0.7776], ["N", 0.3726, 0.5855, 0.887], ["O", 0.9603, 0.2383, 0.7677], ["O", 0.949, 0.7883, 0.8816], ["Ga", 0.7585, 0.5561, 0.8998], ["O", 0.5579, 0.2105, 0.7919]]}, "definitions": "The barrier for holes is the channel's valence edge less the insulator's, and that for electrons is the insulator's conduction edge less the channel's. By our own rule, the glass's valence edge passes over one filled level for every 20 anions, which in oxides usually puts it 0.2 to 0.7 eV under the highest, and with nitrogen can put it further. Its conduction edge passes over up to as many empty levels that are spread over fewer than ten atoms.", "run_times": ["r²SCAN and HSE06 on the channel's crystal in our DFT code (8 atoms): 52 s on 16 vCPUs (AMD EPYC).", "melt, quench and vibrations of the glass with PET-MAD, 6 runs (125 atoms): 2,751 to 3,594 s each on 4 vCPUs (AMD EPYC).", "r²SCAN relaxation of the glass in our DFT code, 6 runs (125 atoms): 115 to 671 s each on 16 vCPUs (AMD EPYC, Intel Xeon).", "levels of the glass in our DFT code, once with HSE06 and twice with dielectric-dependent PBE0, 6 runs (125 atoms): 242 to 431 s each on 16 vCPUs (AMD EPYC, Intel Xeon).", "melt and quench of the insulator on the channel with PET-MAD, 10 runs (288 atoms): 669 to 1,565 s each on 16 vCPUs (AMD EPYC, Intel Xeon).", "r²SCAN relaxation of the stack in our DFT code, 10 runs (288 atoms): 308 to 745 s each on 16 vCPUs (AMD EPYC, Intel Xeon)."]}